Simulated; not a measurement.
{"formula": "MnCu4In", "space_group": "P6_3mc", "property": "surface energy and work function", "of": {"face": "(1 0 -1 1)", "terminations": ["Mn, with 2 Cu at 0.56 Å beneath it as cut", "MnCu, with Cu at 0.36 Å beneath it as cut"]}, "method": {"name": "r²SCAN on a slab", "program": "dft", "known_error": "In our r²SCAN tests on four faces of Fe and Ni, work functions were 0.25 to 1.0 eV too low, and Fe's mean surface energy matched measurement; other magnets' are untested."}, "notes": ["The slab was started in the crystal's magnetic order, and no other was tried at the face.", "The surface stress is rough: in our test on one face of a metal, it went from 0.8 to 1.9 N/m with the mesh and the thickness.", "The moments are sizes, for each element's outermost atoms, however deep those lie. Each is within a sphere whose radius is about 0.4 of its atom's shortest bond, so a change in that bond at the face changes the value by that alone.", "The cut breaks 27.3 Mn–Cu (2.84 to 2.88 Å), 15.9 Cu–Cu (2.41 to 2.50 Å), 15.9 Cu–In (2.83 to 2.88 Å) and 6.8 Mn–In (2.95 to 3.00 Å) bonds per nm², for the two new faces together.", "The slab's two sides differ, so its energy and stress are their means, and any pair of numbers is in the order of the terminations.", "The slab is bare and stoichiometric. A learned potential (PET-OMat) chose its cut and starting positions, from which r²SCAN relaxed it, with its middle held. A reconstruction may have been missed, and no other thickness was tried.", "The remaining notes are on the crystal's structure and ground state.", "r²SCAN can give a metal moments that are too large, or that the real one lacks, and can choose the wrong order."], "values": {"mean_surface_energy_J_per_m2": 1.53, "work_function_eV": [4.14, 4.29], "mean_tensile_surface_stress_averaged_over_directions_N_per_m": 0.7, "outer_atoms_move_out_from_slab_middle_A": [{"Mn": -0.33}, {"Cu": -0.08, "Mn": -0.34}], "moment_within_spheres_of_topmost_atoms_μB": [{"Mn": 4.21}, {"Mn": 4.15}], "their_moment_within_spheres_in_the_crystal_μB": [{"Mn": 4.2}, {"Mn": 4.2}]}, "structure": {"cell": {"a": 4.91, "c": 7.886}, "sites": [["Mn", "2b", "1/3", "2/3", 0], ["Cu", "2a", 0, 0, 0.0642], ["Cu", "6c", 0.1694, 0.8306, 0.3143], ["In", "2b", "1/3", "2/3", 0.6263]], "relaxed_in": "r²SCAN", "starting_structure": "a calculated one from the Materials Project", "slab": {"atoms": 36, "thickness_A": 11.2, "surface_cell": {"a": 4.91, "b": 9.29, "gamma": 74.7}}}, "ground_state": {"method": "r²SCAN", "program": "dft", "energy_above_hull_meV_per_atom": 0, "magnetic_order": "ferromagnetic"}, "notes_on_the_results": {"notes": ["Another cut of this face gives 1.56 J/m², as the mean of its two sides."]}, "run_times": {"this_property": ["The learned potential PET-OMat, first guess at the structure, which DFT may not use (12 atoms): 6 s on 4 vCPUs (AMD EPYC).", "The learned potential PET-OMat, screening and relaxations of candidate slabs, 3 runs (at most 96 atoms): from 62 s (1 face) to 4.9 min (12 faces) on 16 vCPUs (AMD EPYC), summing to 8.0 min.", "r²SCAN relaxation in a fixed cell (36 atoms, 40 k-points, spin-polarised, cell with vacuum, 4 steps): 7 s on one H100 GPU.", "r²SCAN relaxation in a fixed cell (24 atoms, 64 k-points, spin-polarised, cell with vacuum, 4 steps): 2.0 min on 4 vCPUs (Intel Xeon 6975P-C).", "r²SCAN single point (36 atoms, 77 k-points, spin-polarised, cell with vacuum): 2.8 min on 16 vCPUs (AMD EPYC).", "r²SCAN single point, 2 runs (12 atoms, spin-polarised): 7 s (1,232 k-points) and 9 s (1,188 k-points) on one H100 GPU.", "r²SCAN single point, 2 runs (spin-polarised): 87 s (12 atoms, 1,089 k-points) and 2.0 min (24 atoms, 121 k-points, cell with vacuum) on 4 vCPUs.", "r²SCAN relaxation in a fixed cell, 3 runs (spin-polarised, cell with vacuum, 4 steps): from 37 s (24 atoms, 64 k-points) to 5.3 min (72 atoms, 16 k-points) on 16 vCPUs (AMD EPYC), summing to 8.4 min.", "r²SCAN single point, 4 runs (spin-polarised): from 51 s (24 atoms, 121 k-points, cell with vacuum) to 9.7 min (72 atoms, 36 k-points, cell with vacuum) on 16 vCPUs (AMD EPYC), summing to 18 min.", "Together these used 10 vCPU-hours and 23 s of an H100.", "These runs were for 5 cuts of its faces together."]}}